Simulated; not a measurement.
{"formula": "Np2Be4AlSi3", "space_group": "P-4m2", "property": "relaxed structure and formation energy", "method": {"name": "r²SCAN", "program": "dft", "known_error": "On compounds of Pa to Cm in our tests, with or without rVV10, it missed over 50 measured formation enthalpies by 0.07 to 0.08 eV per atom and 147 volumes by 2.2% on average. Its competing phases and elements may have used any of our builds."}, "notes": ["A learned potential took the relaxation's first steps, and DFT finished it. No distortion of lower symmetry was looked for, except any that an order of spins or orbitals brings, so the crystal may be unstable against one.", "In our tests the cohesive energies of Th to Cm missed by up to 1 eV per atom.", "The states at the Fermi level are averaged over about 0.1 eV.", "A label such as Be1 counts that element's sites, in the structure's order.", "Our list of phases has no other structure of this formula, so none was compared.", "A partly filled 5f shell has several states in r²SCAN, and a calculation can end in one that is up to 0.1 eV per atom above the lowest, with another gap and another ranking of the magnetic orders. In our tests, r²SCAN's volumes for metals with moments on uranium, plutonium or americium ran from 6% too small to 15% too large.", "The moments on neptunium are the spins alone, without the orbital moment, which opposes the spin and is usually as large or larger. The real moments on neptunium, and their order, may be quite different, and in many such metals they vanish.", "Neptunium has no stable isotope, so this crystal is radioactive.", "r²SCAN can give a metal moments that are too large, or that the real one lacks, and can choose the wrong order."], "structure": {"cell": {"a": 3.915, "c": 9.585}, "sites": [["Np", "2g", 0, 0.5, 0.2448], ["Be", "1a", 0, 0, 0], ["Be", "1b", 0.5, 0.5, 0], ["Be", "2g", 0, 0.5, 0.638], ["Al", "1c", 0.5, 0.5, 0.5], ["Si", "1d", 0, 0, 0.5], ["Si", "2g", 0, 0.5, 0.8711]], "relaxed_in": "r²SCAN", "before_relaxation": {"source": "a calculated one from the Alexandria database", "space_group": "P-4m2", "cell": {"a": 3.873, "c": 9.608}, "sites": [["Np", "2g", 0, 0.5, 0.2444], ["Be", "1a", 0, 0, 0], ["Be", "1b", 0.5, 0.5, 0], ["Be", "2g", 0, 0.5, 0.6394], ["Al", "1c", 0.5, 0.5, 0.5], ["Si", "1d", 0, 0, 0.5], ["Si", "2g", 0, 0.5, 0.8703]]}}, "values": {"formation_energy_eV_per_atom": -0.349, "energy_above_hull_meV_per_atom": 4, "cohesive_energy_eV_per_atom": 4.5, "band_gap_eV": 0.0, "states_at_fermi_level_per_eV_per_atom": 0.29, "unenhanced_sommerfeld_coefficient_mJ_per_K2_per_mol_of_atoms": 0.69, "density_g_per_cm3": 7.02, "volume_Å3_per_atom": 14.69, "magnetic_order": "ferromagnetic", "kind_of_order_is_decided_in_this_method": true, "net_moment_μB_per_formula_unit": 8.32, "formation_energy_with_spin_orbit_eV_per_atom": -0.336, "band_gap_with_spin_orbit_eV": 0.0, "states_at_fermi_level_with_spin_orbit_per_eV_per_atom": 0.33, "dimensions_of_bonding": 3, "is_polar": false, "nearest_neighbours_Å": {"Be–Si": 2.23, "Be–Al": 2.36, "Np–Si": 2.98}, "neighbours": {"Np": "6 Si (4 at 2.98 and 2 at 3.13 Å), 8 Be (4 at 2.99 and 4 at 3.06 Å) and 2 Al at 3.13 Å [1 more Si at 3.58 Å]", "Be1 and Be2": "4 Si at 2.32 Å, 4 Be at 2.77 Å and 4 Np at 3.06 Å", "Be3": "3 Si (1 at 2.23 and 2 at 2.36 Å), 2 Al at 2.36 Å and 4 Np at 2.99 Å", "Al": "4 Be at 2.36 Å, 4 Si at 2.77 Å and 4 Np at 3.13 Å [distorted cuboctahedron]", "Si1": "4 Be at 2.36 Å, 4 Al at 2.77 Å and 4 Np at 3.13 Å [distorted cuboctahedron]", "Si2": "5 Be (1 at 2.23 and 4 at 2.32 Å) and 4 Np at 2.98 Å"}, "shortest_distances_of_other_pairs_Å": {"Si–Si": 3.71, "Np–Np": 3.91, "Al–Al": 3.91}, "lowest_mixture_of_other_formulas": [{"formula": "Np2BeSi3", "space_group": "Fmmm", "share_of_atoms": 0.528, "formation_energy_eV_per_atom": -0.573, "structure_is_from": "Alexandria"}, {"formula": "NpBe13", "space_group": "Fm-3c", "share_of_atoms": 0.336, "formation_energy_eV_per_atom": -0.151, "structure_is_from": "the Materials Project"}, {"formula": "Al", "share_of_atoms": 0.1}, {"formula": "Si", "share_of_atoms": 0.036}], "energy_above_that_mixture_meV_per_atom": 4}, "notes_on_the_results": {"notes": ["The values with spin–orbit coupling rest on a further run, with no atom moved and the spins started along c. All the others leave it out. With Pa to Cm we haven't tested the coupling's effect on the formation energy against measurement, and it can differ much between functionals and between programs. The coupling's change in the states at the Fermi level is only rough, above all near a band's edge, since its tetrahedra aren't corrected for the bands' curvature.", "The hull is built from a list of measured and predicted phases of these elements, in the same method. Most of those were relaxed by a learned potential and then loosely by DFT, which in a few left the potential's cell as it was. Where a further search of such a phase's structure and magnetic order ended lower and lowers the hull, that result counts.", "The formation energy is relative to α-Np, hcp Be, fcc Al and diamond Si.", "The relaxed crystal is itself among the listed phases, one from Alexandria.", "Its electrons could fill whole bands, but these overlap the next by at least 1.41 eV. DFT can miss strong correlation in the 5f bands of neptunium, so the real states at the Fermi level may be quite different."]}, "run_times": {"relaxation_and_ground_state": ["The learned potential PET-OMat, first guess at the structure, which DFT may not use (10 atoms): 12 s on 4 vCPUs (AMD EPYC).", "r²SCAN single point, 7 runs (10 atoms, spin-polarised): from 39 s (72 k-points) to 2.3 min (600 k-points) on 4 vCPUs (Intel Xeon), summing to 8.7 min.", "r²SCAN single point, 9 runs (spin-polarised): from 51 s (20 atoms, 144 k-points, light settings) to 2.5 min (20 atoms, 294 k-points) on 16 vCPUs (Intel Xeon), summing to 13 min.", "r²SCAN relaxation, 5 runs (spin-polarised): from 55 s (10 atoms, 256 k-points, 6 steps) to 7.4 min (20 atoms, 294 k-points, 4 steps) on 16 vCPUs (Intel Xeon), summing to 21 min.", "r²SCAN single point with band energies (10 atoms, 600 k-points, bands at 160 k-points, spin-polarised): 42 s on 16 vCPUs (Intel Xeon).", "r²SCAN single point with density of states (10 atoms, 128 k-points, 1,024-point k-mesh for the density of states, spin-polarised): 27 s on 16 vCPUs (Intel Xeon).", "r²SCAN+SOC single point with density of states (10 atoms, 128 k-points, 1,024-point k-mesh for the density of states): 95 s on 16 vCPUs (Intel Xeon).", "Together these used 10 vCPU-hours."]}}